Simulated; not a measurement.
{"formula": "CuI", "space_group": "P6_3mc", "property": "relaxed structure and formation energy", "method": {"name": "r²SCAN+rVV10", "program": "our DFT code", "known_error": "On compounds with a large volume per atom in our tests, it missed measured formation enthalpies by 0.06 eV per atom and volumes by 1.7% on average. Its competing phases and elements may have used one too. Put on one zero, their energies agreed within 0.13 meV per atom in nine of ten, but about one magnetic run in fifty ended in another state."}, "notes": ["A learned potential took the relaxation's first steps, and DFT finished it. No distortion of lower symmetry was looked for, except any that an order of spins or orbitals brings, so the crystal may be unstable against one.", "The values with spin–orbit coupling rest on a further run, with no atom moved. All the others leave it out. In our tests on six compounds, our DFT code and VASP differed by 0.01 eV per atom on average in the coupling's effect on the formation energy.", "The hull is built from a list of measured and predicted phases of these elements, in the same method. Most of those were relaxed by a learned potential and then loosely by DFT, which in a few left the potential's cell as it was.", "In our tests the cohesive energies of 22 transition metals missed by 0.4 eV per atom on average, and a compound carries its elements' errors in proportion.", "The formation energy is relative to fcc Cu and solid I₂.", "r²SCAN binds monovalent Cu in halides too weakly against divalent Cu and the metal, by 0.3 to 0.5 eV for each Cu atom in our tests against measurement. So it makes the real CuCl, CuBr and CuI unstable, and halides with less Cu too stable.", "r²SCAN+rVV10 puts Cu's and Ag's filled d levels too high, so such a compound's gap is typically 1 to 2 eV too narrow, and can close.", "With spin–orbit coupling a gap in r²SCAN+rVV10 is usually too narrow, so it needn't be nearer the real one than the gap without."], "structure": {"cell": {"a": 4.212, "c": 6.958}, "sites": [["Cu", "2b", "1/3", "2/3", 0], ["I", "2b", "1/3", "2/3", 0.3711]], "relaxed_in": "r²SCAN+rVV10", "before_relaxation": {"source": "a calculated one from the Materials Project", "space_group": "P6_3mc", "cell": {"a": 4.244, "c": 6.988}, "sites": [["Cu", "2b", "1/3", "2/3", 0], ["I", "2b", "1/3", "2/3", 0.3704]]}}, "values": {"formation_energy_eV_per_atom": -0.166, "energy_above_hull_meV_per_atom": 28, "cohesive_energy_eV_per_atom": 2.96, "band_gap_eV": 1.73, "gap_is_direct": true, "least_direct_gap_eV": 1.73, "density_g_per_cm3": 5.92, "volume_Å3_per_atom": 26.73, "magnetic_order": "none", "formation_energy_with_spin_orbit_eV_per_atom": -0.15, "band_gap_with_spin_orbit_eV": 1.57, "least_direct_gap_with_spin_orbit_eV": 1.57, "dimensions_of_bonding": 3, "is_polar": true, "nearest_neighbours_Å": {"Cu–I": 2.58}, "neighbours": {"Cu": "4 I (1 at 2.58 and 3 at 2.59 Å) [CuI₄ tetrahedron]", "I": "4 Cu (1 at 2.58 and 3 at 2.59 Å)"}, "lowest_mixture_of_other_formulas": [{"formula": "Cu4I5", "space_group": "I-4", "share_of_atoms": 0.9, "formation_energy_eV_per_atom": -0.215, "structure_is_from": "OQMD"}, {"formula": "Cu", "share_of_atoms": 0.1}], "energy_above_that_mixture_meV_per_atom": 28}, "measured": ["Measured on CuI (F-43m): band gap 2.95 eV.", "Measured on CuI (sphalerite, F-43m): band gap 3.06 eV (298 K).", "Measured on CuI (F-43m): band gap 2.95 eV (298 K).", "Measured on CuI (F-43m): band gap 3.1 eV (approximate value).", "Measured on CuI (F-43m): band gap 3.12 eV.", "Measured on CuI (F-43m): cohesive energy 123 kcal/mol.", "Measured on CuI (F-43m): cohesive energy 2.65 eV per atom.", "Measured on CuI (marshite, F-43m): density 5.68 g/cm³ (measured specific gravity).", "Measured on CuI (zincblende, F-43m): density 5.686 g/cm³ (300 K, X-ray).", "Measured on CuI (marshite, cubic, F-43m): density 5.68 g/cm³ (specific gravity).", "Measured on CuI (marshite, F-43m): formation enthalpy -67.8 kJ/mol (298 K).", "Measured on CuI (F-43m): formation enthalpy -67.8 kJ/mol, or -0.351 eV/atom (298.15 K).", "Measured: volume 28.51 Å³/atom (diffraction)."], "notes_on_the_results": {"notes": ["Through its 4 I, Cu shares corners with 12 Cu (Cu–I–Cu 109 to 110°).", "Another structure of this formula, one from the Materials Project in space group P3m1, lies 14 meV per atom below the crystal. That structure has a formation energy of −0.180 eV per atom and 26.2 Å³ per atom, and is listed with 12 atoms in its primitive cell. On its own mesh of k-points, that structure's gap is 2.1 eV in r²SCAN+rVV10. The Materials Project or the COD lists a sample in that space group.", "No moments survive from a start with parallel spins.", "The band gap is direct, at Γ."]}, "run_times": {"relaxation_and_ground_state": ["Our DFT code, r²SCAN+rVV10 single point, 3 runs (4 atoms): from 4 s (75 k-points) to 11 s (486 k-points) on 4 vCPUs (AMD EPYC), summing to 26 s.", "Our DFT code, r²SCAN+rVV10 relaxation (4 atoms, 108 k-points, 5 steps): 8 s on 4 vCPUs (AMD EPYC).", "Our DFT code, r²SCAN+rVV10 single point with band energies, 2 runs (4 atoms, 144 k-points): 6 s (bands at 3 k-points) and 11 s (bands at 64 k-points) on 4 vCPUs (AMD EPYC).", "Our DFT code, r²SCAN+rVV10+SOC single point with band energies (4 atoms, 75 k-points, bands at 8 k-points): 10 s on 4 vCPUs (AMD EPYC).", "Our DFT code, r²SCAN+rVV10+SOC single point with band energies (4 atoms, 75 k-points, with a search for the band edges over many further k-points): 6 s on 16 vCPUs (AMD EPYC).", "Together these used 5.7 vCPU-minutes."]}}